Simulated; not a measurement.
{"formula": "LaNb2Ir2", "space_group": "I4/mmm", "property": "orbital make-up of the electronic states", "method": {"name": "r²SCAN, with Löwdin's projections of the states", "program": "our DFT code", "known_error": "In our tests on 61 crystals, our DFT code and VASP agreed within 0.05 eV on a centre and 1 point on a share nine times in ten, but another choice of orbitals often changes a share by 10 to 60% of itself, and typically moves a centre by 0.1 eV, or by 0.3 for an early metal's d and 0.7 for a metal's p."}, "notes": ["Our DFT code projects the states on free atoms' orbitals, made orthogonal by Löwdin's method, and our own script averages over energy, so counts and shares are approximate.", "A shell's centre is the mean energy of the middle 80% of its filled states, over all its element's atoms, and its marks are the means around their 10% and 90% points. Its count includes its share of the bonds, so a formally empty shell has one too.", "Energies are from the Fermi level, and states are counted down to −12 eV, or −17 for La 5d and Nb 4d. A shell may have gaps between its marks, so its centre is a mean and needn't be a level. Weight in a distant band can pull a mark far out, and the centre too.", "Densities of states are of both spins, and are converged to about 5%, except beside narrow peaks and in dips. Those at the Fermi level are averaged over about 0.1 eV, so beside a steep edge they take in its tail.", "The rest of the states lies in shells that aren't named, such as most elements' outer s, or in no orbital, as between the atoms. Most metals' empty p shells aren't projected on, so their neighbours' counts and shares take in part of that weight.", "The d shell of La is wide enough to take in part of the neighbours' states, so its weight in the filled states and at the Fermi level can be too high.", "The f shell of La is empty in the free atom, so its count is mixed in from other states, and its weight in the filled states and at the Fermi level depends much on the projection.", "These states are calculated without spin–orbit coupling, which would split Ir 5d."], "values": {"filled_shells": {"La 5d": {"electrons_per_atom": 2.2, "centre_eV": -2.38, "lower_mark_eV": -5.0, "upper_mark_eV": -0.3}, "La 4f": {"electrons_per_atom": 0.2, "centre_eV": -2.08, "lower_mark_eV": -4.4, "upper_mark_eV": -0.2}, "Nb 4d": {"electrons_per_atom": 4.2, "centre_eV": -2.93, "lower_mark_eV": -4.9, "upper_mark_eV": -0.7}, "Ir 5d": {"electrons_per_atom": 7.8, "centre_eV": -3.75, "lower_mark_eV": -4.8, "upper_mark_eV": -2.1}}, "states_at_the_fermi_level_per_eV_per_atom": 0.6, "mean_states_per_eV_per_atom_in_ranges_from_the_fermi_level": {"−1.5 to 0 eV": 0.66, "−0.3 to 0 eV": 0.56, "0 to 0.3 eV": 0.66, "0 to 1.5 eV": 1.14}, "shares_at_the_fermi_level_percent": {"Nb 4d": 40, "La 5d": 23, "Ir 5d": 13, "La 4f": 3, "the rest": 21}, "states_at_the_fermi_level_per_eV_per_atom_of_its_element": {"La 5d": 0.68, "La 4f": 0.088, "Nb 4d": 0.6, "Ir 5d": 0.2}}, "structure": {"cell": {"a": 4.486, "c": 10.569}, "sites": [["La", "2a", 0, 0, 0], ["Nb", "4d", 0, 0.5, 0.25], ["Ir", "4e", 0, 0, 0.3714]], "relaxed_in": "r²SCAN", "starting_structure": "a calculated one from the Alexandria database"}, "ground_state": {"method": "r²SCAN", "program": "our DFT code", "energy_above_hull_meV_per_atom": 1, "magnetic_order": "none"}, "notes_on_the_results": {"notes": ["Within 1.5 eV of the Fermi level the density of states, per eV and atom and averaged over about 0.1 eV, is highest (2.01) at +1.15 eV. It stays above half of that from +0.53 to +1.43 eV. Within 1.5 eV of the Fermi level it is lowest (0.41) at −0.50 eV."]}, "run_times": {"this_property": ["Our DFT code, r²SCAN single point with density of states (5 atoms, 9×9×9 k-mesh, 16×16×16 k-mesh for the density of states): 39 s on 4 vCPUs (AMD EPYC)."]}}